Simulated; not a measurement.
{"conductor": "Os (hcp)", "space_group": "P6_3/mmc (194)", "shape": "a free-standing (0001) film", "atoms_in_the_bare_cut's_repeat": "Os5", "cover_on_the_upper_face": "F", "nominal_thickness_nm_at_r²SCAN's_lattice": 1.08, "series": ["The (0001) films of Os (hcp), with F on the upper face", "Covers on the 1.08 nm (0001) film of Os (hcp)"], "about": "The ballistic conductance counts the channels that are open along the current, with the atoms at rest. It's the most that this perfect periodic structure could pass, with ideal contacts, and isn't a resistivity: a real line conducts far less once it's longer than a mean free path, and roughness can scatter its surface's states most.", "method": "Plane-wave PAW DFT in VASP, in r²SCAN, PBEsol, RPBE and PBEsol+SOC, at 450 eV, with the datasets F and Os, about 13 Å of vacuum and no dipole correction. The structure is r²SCAN's, and in PBEsol and RPBE it's scaled evenly to that method's own bulk volume, without being relaxed again. PBEsol+SOC adds spin–orbit coupling to PBEsol's converged potential, without further self-consistency. The self-consistent run, which gives the work function, has a Gaussian smearing of 0.06 eV, and k-points that span 60 Å or more. In its fixed potential we took the bands and their slopes at 1442 k-points in r²SCAN, on a mesh that is 3 times as fine near the Fermi level. Our own script then continued each level linearly across its cell of that mesh, found the chemical potential at 300 K, and averaged the number of open channels over the electrons' energies. The bulk's values are calculated likewise, along the same direction. The nominal thickness is that of a layer that holds the conductor's atoms at the bulk's mean volume for an atom. The adsorption energy is over the bare film and half of a molecule of F2, at 0 K and with no zero-point energy, so a negative one binds. 1 fΩ m² is 10⁻¹⁵ Ω m², and one quantum is 77.5 µS.", "structure_found_by": "It's a flat cut through the crystal. It keeps r²SCAN's bulk lattice along its plane, in the shortest repeat. PBEsol relaxed all its atoms, both as cut and from a shaken start with no symmetry. The shaken one ended no lower, to within 4 meV, so r²SCAN then relaxed the other. Longer repeats and other packings weren't searched, so it needn't be the lowest form, and a real film might reconstruct or break up. One F atom in each 2 of those repeats was then set on the upper face at 6 places in turn, and the whole film was shaken and relaxed in PBEsol. Those ended up to 0.10 eV apart, and r²SCAN relaxed the lowest, in any symmetry that it nearly had and that cost it no energy. It did the same for the next that was over 0.02 eV higher, and this is the lower of the two. Other coverages, other orders and starts beneath the face weren't tried. The cover has one atom in every 2 repeats of the bare film, or 7.7 per nm². It's perfectly ordered, so it changes the bands but scatters nothing. Its atoms lie 2.7 Å apart, in rows that are 4.7 Å apart and run at 60° to [11-20] and 30° to [1-100]. r²SCAN's relaxation has 0.1 eV of smearing, and k-points that span 40 Å or more. With those it also tried a start with parallel moments and one with mixed signs. No moment of 0.1 μB stayed that lowers the cell by 3 meV, so the final runs start with no spin.", "tests": "Our sums gave free electrons' exact conductance within 1% in one, two and three dimensions, but they can miscount at a node or a small gap, usually upwards, unless the mesh there is very fine. Several metals' bulk conductances are within about 1% of those that a second code, our DFT code, gave by another method, and CoSi's and CuAl2's within 3%. A finer mesh moved most tested bulks' by at most about 1%. In seven films, of Cu, Ru, Mo, NiAl, MoP, CoSi and NbAs, a cutoff of 600 eV, 5 Å more vacuum, denser k-points or a finer mesh for the bands moved r²SCAN's conductance by at most 1.1%, its excess energy by 0.4% and its work function by 0.03 eV (0.7%). ", "lab_check": "The conductance hasn't been checked against measurements. The work functions missed our check, on 24 clean faces of ten elements, in films of 1.5 nm or more, against Derry, Kern and Worth's recommended values (as arXiv:1902.07811 quotes them). On average r²SCAN's were 0.28 eV (5.9%) off, PBEsol's 0.20 eV (4.2%) and RPBE's 0.41 eV (8.7%), mostly too low, where our mark was 5%. Their changes between faces were 38 to 43% off, against a mark of 35%, though about 89% had the right sign.", "results": {"r²SCAN": {"ballistic_conductance_along": {"[11-20]": {"in_quanta_of_2e2_over_h_per_nm_of_width": 15.2, "per_area_of_the_cross_section_per_fOhm_m2": 1.09, "the_bulk's_per_fOhm_m2": 1.17, "over_the_bulk's": 0.927, "over_the_bare_film's": 0.693, "quanta_with_the_chemical_potential_shifted_by_eV": {"-0.2": 15.1, "-0.1": 14.7, "+0.1": 16.3, "+0.2": 17.0}, "conductivity_over_the_bulk's_if_all_states_had_one_lifetime": 0.67}, "[1-100]": {"in_quanta_of_2e2_over_h_per_nm_of_width": 17.6, "per_area_of_the_cross_section_per_fOhm_m2": 1.26, "the_bulk's_per_fOhm_m2": 1.12, "over_the_bulk's": 1.12, "over_the_bare_film's": 0.809, "quanta_with_the_chemical_potential_shifted_by_eV": {"-0.2": 16.7, "-0.1": 17.2, "+0.1": 18.2, "+0.2": 18.8}, "conductivity_over_the_bulk's_if_all_states_had_one_lifetime": 0.802}}, "density_of_states_at_the_chemical_potential_per_eV_and_atom_of_the_conductor": 0.828, "the_bulk's_density_of_states": 0.577, "mean_of_the_two_faces'_work_functions_eV": 6.16, "adsorption_energy_eV_per_atom": -3.04}, "PBEsol": {"lengths_scaled_by": 0.9967, "ballistic_conductance_along": {"[11-20]": {"in_quanta_of_2e2_over_h_per_nm_of_width": 15.2, "per_area_of_the_cross_section_per_fOhm_m2": 1.09, "the_bulk's_per_fOhm_m2": 1.19, "over_the_bulk's": 0.921, "over_the_bare_film's": 0.686, "quanta_with_the_chemical_potential_shifted_by_eV": {"-0.2": 15.3, "-0.1": 14.8, "+0.1": 16.7, "+0.2": 17.4}, "conductivity_over_the_bulk's_if_all_states_had_one_lifetime": 0.671}, "[1-100]": {"in_quanta_of_2e2_over_h_per_nm_of_width": 17.8, "per_area_of_the_cross_section_per_fOhm_m2": 1.28, "the_bulk's_per_fOhm_m2": 1.14, "over_the_bulk's": 1.13, "over_the_bare_film's": 0.809, "quanta_with_the_chemical_potential_shifted_by_eV": {"-0.2": 17.2, "-0.1": 17.5, "+0.1": 18.4, "+0.2": 19.0}, "conductivity_over_the_bulk's_if_all_states_had_one_lifetime": 0.808}}, "density_of_states_at_the_chemical_potential_per_eV_and_atom_of_the_conductor": 0.822, "the_bulk's_density_of_states": 0.59, "mean_of_the_two_faces'_work_functions_eV": 6.13, "adsorption_energy_eV_per_atom": -2.91}, "RPBE": {"lengths_scaled_by": 1.0085, "ballistic_conductance_along": {"[11-20]": {"in_quanta_of_2e2_over_h_per_nm_of_width": 15.2, "per_area_of_the_cross_section_per_fOhm_m2": 1.08, "the_bulk's_per_fOhm_m2": 1.17, "over_the_bulk's": 0.925, "over_the_bare_film's": 0.695, "quanta_with_the_chemical_potential_shifted_by_eV": {"-0.2": 14.9, "-0.1": 14.7, "+0.1": 16.6, "+0.2": 17.2}, "conductivity_over_the_bulk's_if_all_states_had_one_lifetime": 0.669}, "[1-100]": {"in_quanta_of_2e2_over_h_per_nm_of_width": 17.7, "per_area_of_the_cross_section_per_fOhm_m2": 1.26, "the_bulk's_per_fOhm_m2": 1.12, "over_the_bulk's": 1.12, "over_the_bare_film's": 0.815, "quanta_with_the_chemical_potential_shifted_by_eV": {"-0.2": 16.6, "-0.1": 17.3, "+0.1": 18.3, "+0.2": 18.8}, "conductivity_over_the_bulk's_if_all_states_had_one_lifetime": 0.802}}, "density_of_states_at_the_chemical_potential_per_eV_and_atom_of_the_conductor": 0.89, "the_bulk's_density_of_states": 0.629, "mean_of_the_two_faces'_work_functions_eV": 5.93, "adsorption_energy_eV_per_atom": -2.69}, "PBEsol+SOC": {"lengths_scaled_by": 0.9967, "ballistic_conductance_along": {"[11-20]": {"in_quanta_of_2e2_over_h_per_nm_of_width": 14.1, "per_area_of_the_cross_section_per_fOhm_m2": 1.02, "the_bulk's_per_fOhm_m2": 1.13, "over_the_bulk's": 0.902, "over_the_bare_film's": 0.676, "quanta_with_the_chemical_potential_shifted_by_eV": {"-0.2": 13.4, "-0.1": 13.8, "+0.1": 15.5, "+0.2": 16.5}, "conductivity_over_the_bulk's_if_all_states_had_one_lifetime": 0.603}, "[1-100]": {"in_quanta_of_2e2_over_h_per_nm_of_width": 17.1, "per_area_of_the_cross_section_per_fOhm_m2": 1.23, "the_bulk's_per_fOhm_m2": 1.09, "over_the_bulk's": 1.13, "over_the_bare_film's": 0.816, "quanta_with_the_chemical_potential_shifted_by_eV": {"-0.2": 15.8, "-0.1": 16.9, "+0.1": 17.6, "+0.2": 18.3}, "conductivity_over_the_bulk's_if_all_states_had_one_lifetime": 0.772}}, "density_of_states_at_the_chemical_potential_per_eV_and_atom_of_the_conductor": 0.92, "the_bulk's_density_of_states": 0.603}}, "agreement_on_the_conductance_per_area": {"[11-20]": {"range_across_methods_as_percent_of_their_mean": 7, "it_is": "below the bulk's in every method"}, "[1-100]": {"range_across_methods_as_percent_of_their_mean": 4, "it_is": "above the bulk's in every method"}}, "inside_the_film": {"about": "In r²SCAN. The shares of the conductance along [11-20] weigh each state by its projections on the atoms' spheres, which favour d orbitals.", "layers": 5, "spacings_of_the_top_layers_in_the_bulk_and_here_A": [[2.16, 2.057], [2.16, 2.193], [2.16, 2.186]], "the_cover": {"atoms_per_nm2": 7.7, "height_over_the_conductor's_highest_atom_A": 1.93, "bonds_within_1.25_times_its_shortest_A": {"Os": [1.93]}, "percent_of_the_conductance": 1.9}, "percent_of_the_conductance_by_layer_from_the_top": [["Os2", 23.7], ["Os2", 14.9], ["Os2", 17.1], ["Os2", 17.9], ["Os2", 24.5]]}, "structure_in_r²SCAN": {"repeat_A": [[4.1108, 2.3734, 0.0], [-1.3703, 2.3734, 0.0]], "currents'_directions": {"[11-20]": [1.0, 0.0, 0.0], "[1-100]": [0.0, -1.0, 0.0]}, "atoms_A": [["Os", 1.268, 0.731, 7.452], ["Os", 2.622, 1.513, 9.513], ["Os", 1.251, 0.722, 11.697], ["Os", 2.613, 1.508, 13.895], ["Os", 1.251, 0.722, 15.977], ["Os", 2.606, 3.086, 7.458], ["Os", 3.991, 3.886, 9.524], ["Os", 2.619, 3.094, 11.713], ["Os", 4.003, 3.893, 13.901], ["Os", 2.634, 3.102, 15.932], ["F", 1.231, 0.711, 17.906]]}, "run_times": ["r²SCAN relaxation of a bulk crystal, in VASP, 2 runs (2 atoms): 18 to 80 s each on 16 vCPUs (AMD EPYC, Intel Xeon).", "r²SCAN bands of a bulk crystal, in VASP (2 atoms): 145 s on 16 vCPUs (AMD EPYC).", "PBEsol relaxation of a bulk crystal, in VASP, 2 runs (2 atoms): 9 to 31 s each on 16 vCPUs (AMD EPYC, Intel Xeon).", "PBEsol bands of a bulk crystal, in VASP (2 atoms): 44 s on 16 vCPUs (Intel Xeon).", "RPBE relaxation of a bulk crystal, in VASP, 2 runs (2 atoms): 13 to 30 s each on 16 vCPUs (AMD EPYC, Intel Xeon).", "RPBE bands of a bulk crystal, in VASP (2 atoms): 77 s on 16 vCPUs (AMD EPYC).", "PBEsol bands with spin–orbit coupling of a bulk crystal, in VASP (2 atoms): 180 s on 16 vCPUs (Intel Xeon).", "PBEsol relaxation of a film, in VASP, 10 runs (5 to 11 atoms): 41 to 1,184 s each on 16 vCPUs (AMD EPYC, Intel Xeon).", "r²SCAN relaxation of a film, in VASP, 3 runs (5 to 11 atoms): 112 to 1,590 s each on 16 vCPUs (AMD EPYC).", "r²SCAN single point of a film, in VASP, 7 runs (5 to 11 atoms): 75 to 2,232 s each on 16 vCPUs (AMD EPYC, Intel Xeon).", "r²SCAN bands of a film, in VASP, 2 runs (5 to 11 atoms): 1,049 to 7,764 s each on 16 vCPUs (AMD EPYC, Intel Xeon).", "r²SCAN single point of a bulk crystal, in VASP (2 atoms): 44 s on 16 vCPUs (Intel Xeon).", "PBEsol bands of a film, in VASP, 2 runs (5 to 11 atoms): 413 to 3,116 s each on 16 vCPUs (AMD EPYC).", "PBEsol single point of a bulk crystal, in VASP (2 atoms): 14 s on 16 vCPUs (Intel Xeon).", "RPBE bands of a film, in VASP, 2 runs (5 to 11 atoms): 708 to 6,098 s each on 16 vCPUs (AMD EPYC, Intel Xeon).", "RPBE single point of a bulk crystal, in VASP (2 atoms): 15 s on 16 vCPUs (AMD EPYC).", "PBEsol bands with spin–orbit coupling of a film, in VASP, 2 runs (5 to 11 atoms): 2,361 to 11,080 s each on 16 vCPUs (AMD EPYC, Intel Xeon).", "PBEsol relaxation of a film, in VASP, which ended unfinished, 3 runs (11 atoms): 1,133 to 1,915 s each on 16 vCPUs (AMD EPYC, Intel Xeon).", "r²SCAN relaxation of a molecule, in VASP, 2 runs (2 atoms): 22 to 31 s each on 16 vCPUs (AMD EPYC).", "r²SCAN single point of a molecule, in VASP (2 atoms): 42 s on 16 vCPUs (AMD EPYC).", "PBEsol single point of a film, in VASP (5 atoms): 65 s on 16 vCPUs (AMD EPYC).", "PBEsol relaxation of a molecule, in VASP, 2 runs (2 atoms): 6 to 47 s each on 16 vCPUs (AMD EPYC).", "PBEsol single point of a molecule, in VASP (2 atoms): 12 s on 16 vCPUs (AMD EPYC).", "RPBE single point of a film, in VASP (5 atoms): 53 s on 16 vCPUs (AMD EPYC).", "RPBE relaxation of a molecule, in VASP, 2 runs (2 atoms): 8 to 17 s each on 16 vCPUs (AMD EPYC).", "RPBE single point of a molecule, in VASP (2 atoms): 12 s on 16 vCPUs (AMD EPYC)."]}